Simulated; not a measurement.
{"reaction": "CuBr2 → CuBr + Br", "what": "Loss of Br from copper dibromide as a radical, in the gas", "about": "Each species is calculated as one uncharged molecule in vacuum, in its lowest form found, whatever its form in a real solid, liquid or vapour. Molecules are chosen to fill series, and some have never been made.", "series": ["Loss of Br from MBr2 as a radical, in the gas", "Loss of X from CuX2 as a radical, in the gas"], "method": {"program": "The DFT code, in Gaussian basis sets, with all electrons and scalar relativity (X2C).", "structures": "Shapes, conformers and spins were searched with the learned potential OrbMol-v2. The lowest few of each spin were then relaxed in PBE0-D3(BJ), which also gave the harmonic vibrations. That used x2c-TZVPPall on C and H, and the energies' basis on other atoms.", "energies": "Single points on those structures, each with a search for lower electronic states, in x2c-TZVPPall (quadruple zeta from K on) with added diffuse functions, and with no counterpoise correction. Open shells are unrestricted, and so is a singlet where that lowers it. Each species has the spin that is lowest in ωB97M-V, which is the main method. ωB97M(2) is a double hybrid. Its second-order term can fail badly for a partly filled d shell, above all in the first row.", "CCSD(T)": "On restricted Hartree–Fock orbitals, in x2c-TZVPPall, plus MP2's change on going to x2c-QZVPPall with added diffuse functions. Hf to Hg instead have cc-pwCVTZ-PP and cc-pwCVQZ-PP, with core potentials. The valence is correlated, with any shells just under it, and the rest is frozen. It isn't extrapolated to a complete basis. Where CCSD(T)'s reference wasn't Hartree–Fock's lowest determinant, both runs of MP2 kept that reference, by maximum overlap. ", "thermal_terms": "An ideal gas at 1 bar, of rigid rotors with PBE0-D3(BJ)'s unscaled harmonic vibrations. The entropy of modes under about 100 cm⁻¹ is damped by Grimme's formula. Only one conformer counts, so entropies and free energies of floppy molecules are rough. All the methods share these terms, and the spin–orbit shift.", "charges_and_bond_orders": "Intrinsic charges and spin populations come from the DFT code's own form of intrinsic atomic orbitals, and bond orders are Wiberg–Mayer indices in similar orbitals.", "spin_orbit_coupling": "Only degenerate radicals' first-order lowering is counted, from their PBE0 orbitals, or for a free atom from the DFT code's built-in PBE atom."}, "check_against_measurements": "On 30 measured transition metals' bond enthalpies (nearly all to F, Cl or methyl, and none of them to Zr or Hf), ωB97M-V is off by a mean of 18 kJ/mol (4.8%), and passes the marks that were set beforehand. Its changes between like molecules are 23% off, and 47 of the 49 clear ones have the right sign. The other methods' mean errors are PBE0-D3(BJ) 3.7%, r²SCAN-D4 6.2%, ωB97M(2) 5.3%, CCSD(T) 3.8% on 25. CCSD(T)'s leaves out 1 case with a free Cu atom or opposed spins, withheld by a rule made after this check showed that such values can be far off.", "check_of_the_search": "Of 139 random reactions that were searched again, with 2.5 times the effort and other random starts, 0 of 263 species and 2 of 32 saddles came out over 4 kJ/mol lower. The largest fall in a barrier was 41 kJ/mol (13%). The reaction enthalpies moved by a mean of 0.1 kJ/mol (0.04%). That leaves out 1 whose repeat hadn't ended.", "doubts": ["Some of these results are doubtful; see the notes after them."], "products_less_reactants": {"enthalpy_at_298_K_kJ_per_mol": {"ωB97M-V": 188.5, "PBE0-D3(BJ)": 221.3, "r²SCAN-D4": 266.0, "ωB97M(2)": 197.0, "CCSD(T)": 195.6}, "agreement": "The 5 values agree on its sign. They span 78 kJ/mol, or 41% of ωB97M-V's.", "its_parts_kJ_per_mol": {"ωB97M-V electronic energy": 195.7, "spin–orbit shift": -5.4, "PBE0-D3(BJ) zero-point energy": -2.7, "heating to 298 K": 0.9}, "PBE0-D3(BJ)_entropy_at_298_K_J_per_mol_K": 121, "ωB97M-V_Gibbs_energy_at_1_bar_kJ_per_mol": {"298 K": 152, "500 K": 126, "700 K": 100}, "D3(BJ)_dispersion's_part_of_PBE0's_value_kJ_per_mol": 4.4}, "the_broken_bond_in_PBE0-D3(BJ)": {"ligand": "Br", "distances_Å": {"Cu–Br": 2.177}, "bond_order": 0.72, "relaxed_force_constant_N_per_m": 220, "ligand's_intrinsic_charge_e": -0.45, "ligand's_Bader_charge_e": -0.38, "electronic_energy_to_part_the_unrelaxed_fragments_kJ_per_mol": 228, "their_relaxation_afterwards_kJ_per_mol": {"the rest": 0, "the ligand": 0}}, "ceilings_on_the_rate": {"method": "A rough ceiling, as no path was searched: the equilibrium constant, times the rate at which the two products would rejoin if every collision of hard spheres 5 Å across did so, and at most kT/h. A barrier to rejoining, a change of spin or the need to line up makes the real rate lower, perhaps by powers of ten. It's the forward rate alone, in the high-pressure limit, so a small molecule at a reactor's pressure can be far slower, and a surface far faster. The rates aren't checked against measurements, and an error of 10 kJ/mol changes one 8-fold at 300 °C. The methods share their entropies, whose error can be tenfold too, and isn't in the spread.", "200 °C": {"log10_of_the_rate_per_s": {"ωB97M-V": -4.6, "PBE0-D3(BJ)": -8.2, "r²SCAN-D4": -13.2, "ωB97M(2)": -5.5, "CCSD(T)": -5.4}, "spread_across_methods_in_powers_of_ten": 8.6, "in_ωB97M-V": {"set_by": "the products' parting", "ΔH_kJ_per_mol": 188, "log10_of_the_prefactor_of_exp(−ΔH/RT)_per_s": 16.1}}, "300 °C": {"log10_of_the_rate_per_s": {"ωB97M-V": -1.0, "PBE0-D3(BJ)": -3.9, "r²SCAN-D4": -8.0, "ωB97M(2)": -1.7, "CCSD(T)": -1.6}, "spread_across_methods_in_powers_of_ten": 7.1, "in_ωB97M-V": {"set_by": "the products' parting", "ΔH_kJ_per_mol": 187, "log10_of_the_prefactor_of_exp(−ΔH/RT)_per_s": 16.1}}, "400 °C": {"log10_of_the_rate_per_s": {"ωB97M-V": 1.6, "PBE0-D3(BJ)": -1.0, "r²SCAN-D4": -4.4, "ωB97M(2)": 0.9, "CCSD(T)": 1.0}, "spread_across_methods_in_powers_of_ten": 6.0, "in_ωB97M-V": {"set_by": "the products' parting", "ΔH_kJ_per_mol": 187, "log10_of_the_prefactor_of_exp(−ΔH/RT)_per_s": 16.1}}}, "species": [{"species": "CuBr2", "name": "copper dibromide", "formula": "Br2Cu", "spin": "doublet", "⟨S²⟩_in_ωB97M-V": 0.758, "starts_relaxed": {"by the learned potential": 8, "by DFT, until clearly higher": 3}, "in_PBE0-D3(BJ)": {"bonds_to_the_centre": [{"ligand": "Br", "count": 2, "distances_Å": {"Cu–Br": 2.177}, "bond_order": 0.72, "relaxed_force_constant_N_per_m": 220, "ligand's_intrinsic_charge_e": -0.45}], "angles_degrees": {"Br–Cu–Br": [180]}, "centre's_charge_e": {"intrinsic": 0.89, "Bader": 0.76}, "centre's_intrinsic_spin_population": 0.48, "dipole_moment_D": 0.0, "highest_filled_level_eV": -8.28, "orbital_gap_eV": 2.41, "zero_point_energy_kJ_per_mol": 4.5, "entropy_at_298_K_J_per_mol_K": 302, "strongest_harmonic_infrared_bands_[cm⁻¹,km/mol]": [[400, 44]], "atoms_Å": "Cu 0.000 0.000 0.000; Br -1.831 0.451 1.087; Br 1.831 -0.451 -1.087"}}, {"species": "CuBr", "name": "copper monobromide", "formula": "BrCu", "spin": "singlet", "spins_tried": ["singlet", "triplet"], "starts_relaxed": {"by the learned potential": 14, "by DFT, until clearly higher": 2}, "in_PBE0-D3(BJ)": {"bonds_to_the_centre": [{"ligand": "Br", "count": 1, "distances_Å": {"Cu–Br": 2.176}, "bond_order": 0.76, "relaxed_force_constant_N_per_m": 200, "ligand's_intrinsic_charge_e": -0.55}], "centre's_charge_e": {"intrinsic": 0.55, "Bader": 0.49}, "dipole_moment_D": 4.65, "highest_filled_level_eV": -7.24, "orbital_gap_eV": 4.27, "zero_point_energy_kJ_per_mol": 1.9, "entropy_at_298_K_J_per_mol_K": 248, "strongest_harmonic_infrared_bands_[cm⁻¹,km/mol]": [[310, 10]], "atoms_Å": "Cu 0.000 0.000 0.000; Br 0.046 0.790 2.027"}}, {"species": "Br", "name": "bromine atom", "formula": "Br", "smiles": "[Br]", "spin": "doublet", "⟨S²⟩_in_ωB97M-V": 0.752}], "notes_on_the_results": {"doubts": ["CCSD(T) is unsure for CuBr2, whose T1 diagnostic is 0.044.", "The DFT code warned of CuBr2 in CCSD(T) (reference not lowest), so that method's value is less sure."]}, "run_times": ["search over shapes, conformers and spins, with the learned potential OrbMol-v2, 2 runs (2 to 3 atoms): 11 to 16 s each on 4 vCPUs (AMD EPYC).", "PBE0-D3(BJ) relaxations and vibrations, in the DFT code, 3 runs (1 to 3 atoms): 7 to 783 s each on 4 vCPUs (AMD EPYC, Intel Xeon).", "single points in four functionals, with PBE0's charges and bond orders, in the DFT code, 3 runs (1 to 3 atoms): 12 to 495 s each on 4 vCPUs (AMD EPYC, Intel Xeon).", "CCSD(T) in a triple-zeta basis, and MP2 in a quadruple-zeta one, in the DFT code, 2 runs (3 atoms): 155 to 206 s each on 8 vCPUs (AMD EPYC, Intel Xeon).", "CCSD(T) in a triple-zeta basis, and MP2 in a quadruple-zeta one, in the DFT code, 2 runs (1 to 2 atoms): 4 to 11 s each on 4 vCPUs (AMD EPYC).", "PBE0-D3(BJ) single points of the two unrelaxed fragments, in the DFT code (2 atoms): 13 s on 4 vCPUs (AMD EPYC)."]}